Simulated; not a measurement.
{"material": "amorphous CaO on Si₃Ge", "family": "amorphous insulators on silicon, germanium and other cubic channels", "design": {"channel": "Si3Ge", "host": "Ca", "guest": null, "share": 0.1, "nitrogen": 0}, "what": "one periodic stack of amorphous CaO and Si₃Ge(001), with two interfaces", "formula": "Ca63Ge24O79Si64", "method": "A stack is periodic, with two abrupt interfaces on Si₃Ge(001), and has no native oxide, interlayer, hydrogen or fixed charge. The insulator has just enough extra anions to take the electrons of the faces' cut bonds. The channel is an unstrained, ordered cell of eight atoms, and not a random alloy. The insulator was melted and quenched between the faces by the learned potential PET-MAD, with every mass set to 25 u, under restraints that keep the channel whole, its back bonds free of anions, the anions apart and the film unpolarised. Then r²SCAN relaxed it for up to about eight steps at one k-point, with the channel's inner planes held, and lined up the two sides by the potentials at their atoms. The insulator's edges are medians over 6 cells of the glass alone, which PET-MAD quenched and r²SCAN relaxed. They are from PBE0 with 1/ε∞ of exact exchange, in one snapshot of PET-MAD's zero-point and 300 K vibrations. The channel's edges are HSE06's at r²SCAN's lattice, with the valence edge raised as spin–orbit coupling raises r²SCAN's. The code is our DFT code, but for the channel's lattice and spin–orbit shift and the glass's ε∞, which are VASP's.", "check_against_measurements": {"summary": "This method failed its check, against internal photoemission from one group on 12 channels and photoemission from seven groups on silicon. Between channels, a change in the insulator's conduction edge over the channel's valence edge was 0.68 eV off (root mean square), where 0.5 was allowed and predicting no change gives 0.70. A change of insulator was 0.69 eV off for electrons, against 0.64, and 0.87 for holes, against 0.92. Without silica, both were about twice as far off as predicting no change. Against internal photoemission, the conduction edges of insulators other than silica lay 0.5 eV too low on silicon, on average, and 0.5 eV too high on germanium. Barriers for holes were 0.7 eV too high on average, and Al₂O₃'s and HfO₂'s on silicon 0.9 to 2.3 eV too high. Nine of the alloy channels weren't compared, SiGe among them. The channel's gap, which the barrier for electrons subtracts, is unchecked, as are the density, the permittivity and the bonds.", "properties": {}}, "caveats": ["The potential feels no long-range field, and it sets where the ions near the interface end up, and so the interface's dipole. Melting eight pairs again in r²SCAN moved their mean barriers by up to 0.7 eV, and the standard errors leave that out.", "A stack has a gap if r²SCAN gives it over 0.3 eV at its one k-point. The others are averaged in, and the mean is unsound if they are the majority.", "By our own rule, a cell is partly crystallised if its cations' strongest Bragg peak is over half a perfect crystal's. Glassy ones have 0.15 to 0.4 of it, and some lie between.", "The hybrid's gaps of these glasses can miss those of real films by about 2 eV either way. Silica's is 9.9 eV against a measured 8.9 (Afanas'ev and Stesmans, 2000)."], "this_stack": {"electron_barrier_ev": 1.613, "hole_barrier_ev": 2.24, "r2scan_gap_at_one_k_point_ev": 1.163}, "mean_of_all_stacks": {"electron_barrier_ev": 1.379, "hole_barrier_ev": 2.473, "percent_with_a_gap": 90.0}, "partly_crystallised": false, "strongest_bragg_peak_of_the_cations": 0.19, "mean_atom_of_the_channel_faces": {"bonds_to_insulator_anions": 2.062, "bonds_to_insulator_cations": 0.0, "bonds_along_the_face": 0.0, "share_with_under_four_bonds": 0.0}, "largest_force_left_ev_angstrom": 0.076, "quench_ps": 14.1, "structure_from_learned_potential": {"lattice_angstrom": [[10.99, 0.0, 0.0], [0.0, 10.99, 0.0], [0.0, 0.0, 34.652]], "sites_fractional": [["Si", 0.0251, 0.0212, 0.3958], ["Si", 0.2349, 0.2234, 0.402], ["Si", 0.9756, 0.4816, 0.3975], ["Si", 0.2707, 0.7739, 0.4006], ["Si", 0.4793, 0.9769, 0.397], ["Si", 0.7754, 0.2635, 0.3974], ["Si", 0.5187, 0.5121, 0.3997], ["Si", 0.7295, 0.7231, 0.3968], ["Ge", 0.1279, 0.3722, 0.3611], ["Si", 0.3752, 0.1239, 0.3594], ["Ge", 0.1311, 0.8743, 0.3579], ["Si", 0.377, 0.6272, 0.3617], ["Ge", 0.6248, 0.3694, 0.3594], ["Si", 0.8811, 0.126, 0.357], ["Ge", 0.6221, 0.8689, 0.358], ["Si", 0.8754, 0.6245, 0.3576], ["Si", 0.0031, 0.2517, 0.3176], ["Ge", 0.2523, 0.0024, 0.3166], ["Si", 0.0007, 0.7506, 0.3182], ["Ge", 0.2523, 0.5021, 0.3198], ["Si", 0.4984, 0.2482, 0.3186], ["Ge", 0.7509, 0.9999, 0.318], ["Si", 0.4965, 0.7456, 0.3177], ["Ge", 0.7489, 0.4988, 0.3172], ["Si", 0.1236, 0.1264, 0.2775], ["Si", 0.3764, 0.3736, 0.2775], ["Si", 0.1236, 0.6264, 0.2775], ["Si", 0.3764, 0.8736, 0.2775], ["Si", 0.6236, 0.1264, 0.2775], ["Si", 0.8764, 0.3736, 0.2775], ["Si", 0.6236, 0.6264, 0.2775], ["Si", 0.8764, 0.8736, 0.2775], ["Si", 0.9986, 0.0014, 0.2387], ["Si", 0.2514, 0.2486, 0.2387], ["Si", 0.9986, 0.5014, 0.2387], ["Si", 0.2514, 0.7486, 0.2387], ["Si", 0.4986, 0.0014, 0.2387], ["Si", 0.7514, 0.2486, 0.2387], ["Si", 0.4986, 0.5014, 0.2387], ["Si", 0.7514, 0.7486, 0.2387], ["Ge", 0.1236, 0.3736, 0.1991], ["Si", 0.3764, 0.1264, 0.1991], ["Ge", 0.1236, 0.8736, 0.1991], ["Si", 0.3764, 0.6264, 0.1991], ["Ge", 0.6236, 0.3736, 0.1991], ["Si", 0.8764, 0.1264, 0.1991], ["Ge", 0.6236, 0.8736, 0.1991], ["Si", 0.8764, 0.6264, 0.1991], ["Si", 0.9986, 0.2486, 0.1586], ["Ge", 0.2514, 0.0014, 0.1586], ["Si", 0.9986, 0.7486, 0.1586], ["Ge", 0.2514, 0.5014, 0.1586], ["Si", 0.4986, 0.2486, 0.1586], ["Ge", 0.7514, 0.0014, 0.1586], ["Si", 0.4986, 0.7486, 0.1586], ["Ge", 0.7514, 0.5014, 0.1586], ["Si", 0.1236, 0.1264, 0.1189], ["Si", 0.3764, 0.3736, 0.1189], ["Si", 0.1236, 0.6264, 0.1189], ["Si", 0.3764, 0.8736, 0.1189], ["Si", 0.6236, 0.1264, 0.1189], ["Si", 0.8764, 0.3736, 0.1189], ["Si", 0.6236, 0.6264, 0.1189], ["Si", 0.8764, 0.8736, 0.1189], ["Si", 0.0017, 0.0016, 0.0792], ["Si", 0.2536, 0.2478, 0.0789], ["Si", 0.9978, 0.5032, 0.0806], ["Si", 0.2575, 0.7463, 0.0798], ["Si", 0.5021, 0.0001, 0.0789], ["Si", 0.7468, 0.2565, 0.0807], ["Si", 0.4974, 0.5056, 0.0783], ["Si", 0.7507, 0.7524, 0.0786], ["Ge", 0.1195, 0.3728, 0.0414], ["Si", 0.3915, 0.1365, 0.0383], ["Ge", 0.1385, 0.8786, 0.0401], ["Si", 0.3908, 0.6412, 0.0368], ["Ge", 0.6291, 0.3854, 0.0377], ["Si", 0.8759, 0.1368, 0.0433], ["Ge", 0.6136, 0.8639, 0.0367], ["Si", 0.8889, 0.6381, 0.0397], ["Si", 0.9717, 0.2747, 0.0013], ["Ge", 0.2816, 0.9956, 0.9981], ["Si", 0.0391, 0.7368, 0.9998], ["Ge", 0.2386, 0.5146, 0.0037], ["Si", 0.5348, 0.2404, 0.9965], ["Ge", 0.7396, 0.0222, 0.0038], ["Si", 0.4849, 0.778, 0.9799], ["Ge", 0.7747, 0.5083, 0.997], ["O", 0.2496, 0.4444, 0.9569], ["O", 0.742, 0.7037, 0.5934], ["Ca", 0.4847, 0.5048, 0.8321], ["O", 0.7714, 0.7682, 0.4395], ["O", 0.2108, 0.6318, 0.64], ["O", 0.3737, 0.8799, 0.4122], ["Ca", 0.8165, 0.9267, 0.7497], ["Ca", 0.6914, 0.7283, 0.8169], ["Ca", 0.4125, 0.6758, 0.6575], ["O", 0.3969, 0.8992, 0.9766], ["O", 0.2071, 0.8231, 0.8727], ["O", 0.003, 0.8251, 0.6054], ["O", 0.1969, 0.0496, 0.7291], ["Ca", 0.8957, 0.9595, 0.6419], ["Ca", 0.0496, 0.4105, 0.9257], ["O", 0.4237, 0.6754, 0.9522], ["Ca", 0.2692, 0.1974, 0.5111], ["Ca", 0.2904, 0.2404, 0.932], ["O", 0.6154, 0.9584, 0.7702], ["Ca", 0.2335, 0.0128, 0.8777], ["O", 0.0668, 0.579, 0.8863], ["O", 0.1251, 0.2299, 0.7984], ["Ca", 0.2258, 0.6908, 0.9186], ["O", 0.818, 0.7644, 0.8798], ["O", 0.2206, 0.0508, 0.9544], ["Ca", 0.8394, 0.5517, 0.8889], ["O", 0.3194, 0.4271, 0.7037], ["O", 0.543, 0.2526, 0.8225], ["Ca", 0.7003, 0.1695, 0.6263], ["O", 0.9072, 0.4517, 0.6036], ["Ca", 0.4915, 0.7083, 0.5579], ["O", 0.6668, 0.0006, 0.669], ["O", 0.4727, 0.176, 0.7222], ["Ca", 0.9275, 0.284, 0.7631], ["Ca", 0.6883, 0.1525, 0.7172], ["O", 0.8257, 0.9956, 0.5046], ["Ca", 0.3217, 0.2364, 0.8318], ["O", 0.7775, 0.9967, 0.5904], ["Ca", 0.2334, 0.7807, 0.5033], ["O", 0.6671, 0.5479, 0.8557], ["Ca", 0.5715, 0.6967, 0.8973], ["O", 0.398, 0.8554, 0.7056], ["Ca", 0.3797, 0.5208, 0.5025], ["O", 0.558, 0.9096, 0.5479], ["Ca", 0.4928, 0.3924, 0.6694], ["O", 0.8878, 0.113, 0.7337], ["Ca", 0.9901, 0.7406, 0.4508], ["O", 0.2818, 0.2635, 0.4445], ["O", 0.476, 0.5016, 0.6136], ["Ca", 0.0153, 0.7852, 0.8568], ["Ca", 0.0276, 0.0101, 0.4992], ["O", 0.2879, 0.6536, 0.5518], ["O", 0.7595, 0.711, 0.7539], ["O", 0.5435, 0.0276, 0.4359], ["O", 0.9703, 0.9578, 0.4341], ["O", 0.4068, 0.1131, 0.8935], ["Ca", 0.6171, 0.6322, 0.4765], ["O", 0.4886, 0.1603, 0.5128], ["Ca", 0.726, 0.5256, 0.7204], ["Ca", 0.3534, 0.5763, 0.7481], ["Ca", 0.5219, 0.3269, 0.7627], ["O", 0.014, 0.0266, 0.8818], ["Ca", 0.0126, 0.2209, 0.8548], ["O", 0.3942, 0.3796, 0.8791], ["O", 0.4862, 0.679, 0.7921], ["O", 0.7255, 0.2064, 0.437], ["Ca", 0.5499, 0.0407, 0.8271], ["O", 0.0298, 0.8051, 0.5086], ["Ca", 0.2232, 0.4781, 0.8538], ["Ca", 0.508, 0.3133, 0.5627], ["Ca", 0.5211, 0.2391, 0.4548], ["O", 0.3203, 0.3686, 0.5411], ["Ca", 0.3908, 0.0115, 0.7523], ["Ca", 0.6842, 0.0823, 0.5398], ["Ca", 0.2354, 0.2794, 0.7404], ["Ca", 0.8334, 0.9961, 0.8508], ["O", 0.0157, 0.5249, 0.4401], ["O", 0.0553, 0.3208, 0.7097], ["Ca", 0.4628, 0.0259, 0.6673], ["O", 0.879, 0.3815, 0.9831], ["O", 0.491, 0.4628, 0.443], ["Ca", 0.96, 0.7043, 0.7349], ["Ca", 0.4613, 0.9384, 0.4909], ["Ca", 0.7393, 0.3152, 0.8296], ["Ca", 0.8963, 0.3631, 0.6636], ["Ca", 0.9247, 0.2665, 0.5746], ["Ca", 0.5426, 0.2556, 0.8891], ["Ca", 0.0373, 0.3177, 0.4612], ["O", 0.5543, 0.8628, 0.8628], ["O", 0.6279, 0.616, 0.4078], ["O", 0.8648, 0.166, 0.8157], ["O", 0.116, 0.1321, 0.413], ["Ca", 0.2813, 0.4949, 0.5919], ["O", 0.9296, 0.1709, 0.6366], ["Ca", 0.553, 0.9889, 0.9179], ["O", 0.602, 0.8155, 0.9525], ["O", 0.8158, 0.9978, 0.9588], ["O", 0.8738, 0.3467, 0.8884], ["O", 0.1991, 0.7352, 0.4387], ["Ca", 0.5647, 0.7736, 0.7376], ["O", 0.486, 0.3016, 0.957], ["O", 0.9797, 0.8802, 0.7011], ["Ca", 0.8034, 0.7904, 0.9437], ["O", 0.9378, 0.8809, 0.8025], ["Ca", 0.9245, 0.6445, 0.6274], ["Ca", 0.8074, 0.2028, 0.9299], ["O", 0.9149, 0.5619, 0.689], ["Ca", 0.8703, 0.841, 0.5544], ["O", 0.0543, 0.216, 0.5131], ["O", 0.3778, 0.6224, 0.8754], ["Ca", 0.4052, 0.0135, 0.5731], ["O", 0.694, 0.3229, 0.6761], ["O", 0.4882, 0.1522, 0.6129], ["O", 0.3451, 0.4114, 0.7915], ["O", 0.7282, 0.3687, 0.7654], ["Ca", 0.703, 0.4987, 0.5834], ["O", 0.012, 0.2139, 0.9607], ["Ca", 0.4304, 0.4867, 0.9307], ["Ca", 0.3758, 0.7967, 0.8343], ["O", 0.1323, 0.6302, 0.9847], ["O", 0.4102, 0.8482, 0.6154], ["Ca", 0.7648, 0.9924, 0.4461], ["O", 0.001, 0.8034, 0.9602], ["O", 0.4507, 0.7304, 0.4914], ["O", 0.1663, 0.3016, 0.8854], ["O", 0.6885, 0.1119, 0.8858], ["O", 0.7509, 0.5765, 0.9512], ["Ca", 0.0228, 0.0073, 0.9458], ["Ca", 0.188, 0.8447, 0.7053], ["Ca", 0.1369, 0.5139, 0.6906], ["O", 0.8833, 0.3637, 0.4093], ["O", 0.2706, 0.9807, 0.5204], ["O", 0.1659, 0.6644, 0.736], ["Ca", 0.065, 0.0391, 0.7812], ["O", 0.573, 0.5266, 0.5299], ["O", 0.7171, 0.2775, 0.5693], ["Ca", 0.6367, 0.8729, 0.611], ["Ca", 0.038, 0.123, 0.6919], ["Ca", 0.199, 0.7798, 0.5972], ["O", 0.3393, 0.0175, 0.8162], ["O", 0.6364, 0.1395, 0.9807], ["O", 0.5338, 0.5859, 0.7046]]}, "structure_after_r2scan": {"lattice_angstrom": [[10.99, 0.0, 0.0], [0.0, 10.99, 0.0], [0.0, 0.0, 34.652]], "sites_fractional": [["Si", 0.0201, 0.0188, 0.3949], ["Si", 0.2287, 0.2224, 0.4011], ["Si", 0.9703, 0.4792, 0.3974], ["Si", 0.2651, 0.7727, 0.3998], ["Si", 0.4745, 0.9739, 0.3964], ["Si", 0.7711, 0.2615, 0.3963], ["Si", 0.515, 0.5089, 0.3983], ["Si", 0.7236, 0.7203, 0.3962], ["Ge", 0.1236, 0.3718, 0.361], ["Si", 0.3728, 0.1236, 0.3594], ["Ge", 0.1276, 0.8736, 0.3571], ["Si", 0.3735, 0.6258, 0.3615], ["Ge", 0.622, 0.3678, 0.3584], ["Si", 0.8782, 0.1254, 0.3563], ["Ge", 0.6186, 0.8676, 0.3577], ["Si", 0.873, 0.6243, 0.3575], ["Si", 0.0014, 0.2503, 0.3172], ["Ge", 0.2511, 0.0015, 0.3163], ["Si", 0.9988, 0.7491, 0.3177], ["Ge", 0.2504, 0.5009, 0.3193], ["Si", 0.4963, 0.2462, 0.3179], ["Ge", 0.7491, 0.9985, 0.3177], ["Si", 0.4943, 0.7434, 0.3174], ["Ge", 0.7479, 0.4981, 0.3169], ["Si", 0.1236, 0.1264, 0.2775], ["Si", 0.3764, 0.3736, 0.2775], ["Si", 0.1236, 0.6264, 0.2775], ["Si", 0.3764, 0.8736, 0.2775], ["Si", 0.6236, 0.1264, 0.2775], ["Si", 0.8764, 0.3736, 0.2775], ["Si", 0.6236, 0.6264, 0.2775], ["Si", 0.8764, 0.8736, 0.2775], ["Si", 0.9986, 0.0014, 0.2387], ["Si", 0.2514, 0.2486, 0.2387], ["Si", 0.9986, 0.5014, 0.2387], ["Si", 0.2514, 0.7486, 0.2387], ["Si", 0.4986, 0.0014, 0.2387], ["Si", 0.7514, 0.2486, 0.2387], ["Si", 0.4986, 0.5014, 0.2387], ["Si", 0.7514, 0.7486, 0.2387], ["Ge", 0.1236, 0.3736, 0.1991], ["Si", 0.3764, 0.1264, 0.1991], ["Ge", 0.1236, 0.8736, 0.1991], ["Si", 0.3764, 0.6264, 0.1991], ["Ge", 0.6236, 0.3736, 0.1991], ["Si", 0.8764, 0.1264, 0.1991], ["Ge", 0.6236, 0.8736, 0.1991], ["Si", 0.8764, 0.6264, 0.1991], ["Si", 0.9986, 0.2486, 0.1586], ["Ge", 0.2514, 0.0014, 0.1586], ["Si", 0.9986, 0.7486, 0.1586], ["Ge", 0.2514, 0.5014, 0.1586], ["Si", 0.4986, 0.2486, 0.1586], ["Ge", 0.7514, 0.0014, 0.1586], ["Si", 0.4986, 0.7486, 0.1586], ["Ge", 0.7514, 0.5014, 0.1586], ["Si", 0.1236, 0.1264, 0.1189], ["Si", 0.3764, 0.3736, 0.1189], ["Si", 0.1236, 0.6264, 0.1189], ["Si", 0.3764, 0.8736, 0.1189], ["Si", 0.6236, 0.1264, 0.1189], ["Si", 0.8764, 0.3736, 0.1189], ["Si", 0.6236, 0.6264, 0.1189], ["Si", 0.8764, 0.8736, 0.1189], ["Si", 0.0001, 0.0015, 0.0795], ["Si", 0.2528, 0.2467, 0.0793], ["Si", 0.9978, 0.5011, 0.0808], ["Si", 0.256, 0.7458, 0.0792], ["Si", 0.5017, 0.9984, 0.0796], ["Si", 0.7453, 0.2561, 0.081], ["Si", 0.4983, 0.5039, 0.0778], ["Si", 0.7488, 0.7533, 0.0792], ["Ge", 0.1142, 0.3645, 0.0419], ["Si", 0.385, 0.1294, 0.0389], ["Ge", 0.1298, 0.8743, 0.0399], ["Si", 0.3841, 0.6319, 0.0354], ["Ge", 0.6248, 0.3781, 0.0368], ["Si", 0.8686, 0.1313, 0.0439], ["Ge", 0.6068, 0.8581, 0.0375], ["Si", 0.8819, 0.6331, 0.0408], ["Si", 0.9655, 0.2672, 0.0025], ["Ge", 0.2754, 0.9873, 0.9985], ["Si", 0.0291, 0.7285, 0.0006], ["Ge", 0.2288, 0.5042, 0.0031], ["Si", 0.5259, 0.2305, 0.9968], ["Ge", 0.7288, 0.0152, 0.0059], ["Si", 0.4679, 0.7603, 0.9812], ["Ge", 0.7724, 0.4999, 0.9978], ["O", 0.2311, 0.4368, 0.9555], ["O", 0.7223, 0.6914, 0.5923], ["Ca", 0.4614, 0.4878, 0.8329], ["O", 0.7645, 0.7652, 0.4389], ["O", 0.2028, 0.6182, 0.6403], ["O", 0.3675, 0.8789, 0.4118], ["Ca", 0.8117, 0.9202, 0.7554], ["Ca", 0.6604, 0.7215, 0.8167], ["Ca", 0.4017, 0.6669, 0.657], ["O", 0.391, 0.8906, 0.9777], ["O", 0.177, 0.8113, 0.875], ["O", 0.9846, 0.8084, 0.6048], ["O", 0.1917, 0.0283, 0.7274], ["Ca", 0.8767, 0.9456, 0.6412], ["Ca", 0.0268, 0.39, 0.9251], ["O", 0.4003, 0.6662, 0.951], ["Ca", 0.2581, 0.1879, 0.5093], ["Ca", 0.2744, 0.2302, 0.9317], ["O", 0.6102, 0.9158, 0.7812], ["Ca", 0.2065, 0.0004, 0.8822], ["O", 0.043, 0.5586, 0.885], ["O", 0.1102, 0.2035, 0.7977], ["Ca", 0.2012, 0.6736, 0.9198], ["O", 0.7967, 0.7498, 0.878], ["O", 0.2127, 0.0371, 0.9542], ["Ca", 0.8136, 0.5315, 0.8888], ["O", 0.3042, 0.4074, 0.7035], ["O", 0.5219, 0.2323, 0.8231], ["Ca", 0.6832, 0.1562, 0.6243], ["O", 0.889, 0.4374, 0.6032], ["Ca", 0.4778, 0.696, 0.5563], ["O", 0.6454, 0.9891, 0.666], ["O", 0.4605, 0.152, 0.7241], ["Ca", 0.9129, 0.2522, 0.7628], ["Ca", 0.6704, 0.146, 0.713], ["O", 0.8139, 0.985, 0.5036], ["Ca", 0.3048, 0.2184, 0.8329], ["O", 0.7623, 0.9837, 0.5889], ["Ca", 0.2204, 0.7695, 0.5024], ["O", 0.6382, 0.5311, 0.8587], ["Ca", 0.548, 0.6812, 0.8986], ["O", 0.3901, 0.8354, 0.7054], ["Ca", 0.3686, 0.5088, 0.5006], ["O", 0.5398, 0.8987, 0.5466], ["Ca", 0.4793, 0.387, 0.6688], ["O", 0.8579, 0.0979, 0.7288], ["Ca", 0.98, 0.7358, 0.4496], ["O", 0.2719, 0.2633, 0.444], ["O", 0.4652, 0.4929, 0.6124], ["Ca", 0.9948, 0.7512, 0.8554], ["Ca", 0.0168, 0.0015, 0.4988], ["O", 0.2746, 0.642, 0.5508], ["O", 0.7484, 0.6907, 0.7556], ["O", 0.5379, 0.023, 0.4357], ["O", 0.9638, 0.9554, 0.4329], ["O", 0.3869, 0.097, 0.8916], ["Ca", 0.6062, 0.6246, 0.4757], ["O", 0.4755, 0.1507, 0.5109], ["Ca", 0.7141, 0.506, 0.7213], ["Ca", 0.3354, 0.5576, 0.7479], ["Ca", 0.5015, 0.3076, 0.7632], ["O", 0.9742, 0.035, 0.8902], ["Ca", 0.9919, 0.2067, 0.8526], ["O", 0.3769, 0.3604, 0.8807], ["O", 0.4626, 0.6614, 0.7928], ["O", 0.7193, 0.2022, 0.4353], ["Ca", 0.5254, 0.0198, 0.8318], ["O", 0.0174, 0.7958, 0.5079], ["Ca", 0.2042, 0.4584, 0.8555], ["Ca", 0.4929, 0.2961, 0.5617], ["Ca", 0.5159, 0.2331, 0.4538], ["O", 0.3082, 0.3587, 0.5397], ["Ca", 0.3833, 0.9865, 0.7522], ["Ca", 0.6697, 0.0694, 0.5384], ["Ca", 0.2195, 0.2588, 0.7397], ["Ca", 0.819, 0.9752, 0.8504], ["O", 0.0102, 0.5221, 0.4401], ["O", 0.0399, 0.2996, 0.7096], ["Ca", 0.4435, 0.0107, 0.6658], ["O", 0.8838, 0.3813, 0.9843], ["O", 0.4861, 0.4573, 0.4412], ["Ca", 0.9445, 0.6904, 0.7326], ["Ca", 0.4467, 0.93, 0.4891], ["Ca", 0.7174, 0.2948, 0.8278], ["Ca", 0.8821, 0.3447, 0.6631], ["Ca", 0.9094, 0.2551, 0.5738], ["Ca", 0.5289, 0.2378, 0.8903], ["Ca", 0.0322, 0.3162, 0.4614], ["O", 0.5154, 0.8444, 0.8665], ["O", 0.624, 0.6119, 0.407], ["O", 0.8402, 0.1455, 0.8154], ["O", 0.1129, 0.128, 0.4115], ["Ca", 0.2708, 0.4836, 0.5908], ["O", 0.9163, 0.1554, 0.6354], ["Ca", 0.5248, 0.969, 0.9207], ["O", 0.5885, 0.7929, 0.9543], ["O", 0.8055, 0.9791, 0.9622], ["O", 0.8523, 0.3272, 0.8875], ["O", 0.1898, 0.7342, 0.4373], ["Ca", 0.5534, 0.7508, 0.7383], ["O", 0.4709, 0.289, 0.9576], ["O", 0.9697, 0.8679, 0.6999], ["Ca", 0.7897, 0.7767, 0.943], ["O", 0.9443, 0.8707, 0.8041], ["Ca", 0.9012, 0.6296, 0.6266], ["Ca", 0.8076, 0.1603, 0.9241], ["O", 0.9006, 0.5454, 0.688], ["Ca", 0.8558, 0.8289, 0.5532], ["O", 0.0436, 0.2073, 0.5117], ["O", 0.3489, 0.6036, 0.8754], ["Ca", 0.3857, 0.9995, 0.5721], ["O", 0.6768, 0.3117, 0.6732], ["O", 0.4724, 0.1382, 0.6104], ["O", 0.3248, 0.3926, 0.7919], ["O", 0.7098, 0.3456, 0.7641], ["Ca", 0.6835, 0.486, 0.5828], ["O", 0.0063, 0.2027, 0.9627], ["Ca", 0.4134, 0.4741, 0.9306], ["Ca", 0.3462, 0.7771, 0.836], ["O", 0.1266, 0.6249, 0.9867], ["O", 0.3895, 0.8401, 0.6154], ["Ca", 0.7573, 0.987, 0.4448], ["O", 0.9888, 0.7869, 0.9599], ["O", 0.4371, 0.7198, 0.4897], ["O", 0.1469, 0.2807, 0.8848], ["O", 0.6644, 0.0815, 0.8859], ["O", 0.7447, 0.5637, 0.9518], ["Ca", 0.0123, 0.9932, 0.9519], ["Ca", 0.1767, 0.8252, 0.7021], ["Ca", 0.1221, 0.4955, 0.6895], ["O", 0.8762, 0.3637, 0.4091], ["O", 0.2561, 0.9713, 0.5184], ["O", 0.1508, 0.6485, 0.7337], ["Ca", 0.1023, 0.0032, 0.786], ["O", 0.5603, 0.5165, 0.528], ["O", 0.7011, 0.2637, 0.5679], ["Ca", 0.6185, 0.8637, 0.6091], ["Ca", 0.0203, 0.0983, 0.6928], ["Ca", 0.1807, 0.7632, 0.5967], ["O", 0.3029, 0.9929, 0.8146], ["O", 0.6258, 0.1283, 0.981], ["O", 0.5199, 0.5673, 0.7053]]}, "definitions": "The barrier for holes is the channel's valence edge less the insulator's, and that for electrons is the insulator's conduction edge less the channel's. By our own rule, the glass's valence edge passes over one filled level for every 20 anions, which in oxides usually puts it 0.2 to 0.7 eV under the highest, and with nitrogen can put it further. Its conduction edge passes over up to as many empty levels that are spread over fewer than ten atoms.", "run_times": ["r²SCAN and HSE06 on the channel's crystal in our DFT code (8 atoms): 120 s on 16 vCPUs (Intel Xeon).", "melt, quench and vibrations of the glass with PET-MAD, 6 runs (112 atoms): 1,870 to 2,284 s each on 4 vCPUs (AMD EPYC).", "r²SCAN relaxation of the glass in our DFT code, 6 runs (112 atoms): 133 to 741 s each on 16 vCPUs (AMD EPYC).", "levels of the glass in our DFT code, once with HSE06 and twice with dielectric-dependent PBE0, 6 runs (112 atoms): 326 to 710 s each on 16 vCPUs (AMD EPYC, Intel Xeon).", "melt and quench of the insulator on the channel with PET-MAD, 10 runs (230 atoms): 826 to 1,241 s each on 16 vCPUs (AMD EPYC, Intel Xeon).", "r²SCAN relaxation of the stack in our DFT code, 10 runs (230 atoms): 203 to 537 s each on 16 vCPUs (Intel Xeon)."]}